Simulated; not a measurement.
{"formula": "YMn4P2", "space_group": "P4_2/mnm", "property": "a calculation that gave no result", "of": {"calculation": "magnetocrystalline anisotropy", "settings": {"functional": "r2SCAN", "self-consistent": false}}, "method": {"name": "magnetocrystalline anisotropy, for the crystal as relaxed in r²SCAN", "program": "dft"}, "notes": ["The remaining notes are on the crystal's structure and ground state.", "r²SCAN can give a metal moments that are too large, or that the real one lacks, and can choose the wrong order."], "structure": {"cell": {"a": 7.351, "c": 3.778}, "sites": [["Y", "2a", 0, 0, 0], ["Mn", "8i", 0.1579, 0.5869, 0], ["P", "4f", 0.2894, 0.2894, 0]], "relaxed_in": "r²SCAN", "starting_structure": "a calculated one, made by putting other elements into a structure from the Materials Project or the Crystallography Open Database and relaxing it with the learned potential PET-OMat"}, "ground_state": {"method": "r²SCAN", "program": "dft", "energy_above_hull_meV_per_atom": 19, "magnetic_order": "antiferromagnetic"}, "notes_on_the_results": {"notes": ["The anisotropy is not settled, since the spins' response to spin–orbit coupling comes out unstable. An unstable response may be the method's fault, or the calculated collinear order may be no minimum.", "The remaining notes are on the crystal's structure and ground state.", "The crystal's relaxation began in space group Pnnm with 14 atoms in the primitive cell, and ended within 0.03 Å of the higher symmetry of space group P4_2/mnm."]}, "run_times": {"this_calculation": ["r²SCAN single point with force-theorem magnetic anisotropy, stopped by an error, 3 runs (14 atoms, 250 k-points, spin-polarised): 68 s to 3.4 min each on 16 vCPUs (AMD EPYC), summing to 6.0 min."]}}